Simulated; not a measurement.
{"formula": "LuNiSi3", "space_group": "Cmmm", "property": "relaxed structure and formation energy", "method": {"name": "r²SCAN", "program": "dft", "known_error": "On alloys and other crystals with few anions or none in our tests, it missed measured formation enthalpies by 0.05 eV per atom and volumes by 1.5% on average. Its competing phases and elements may have used any of our builds. Put on one zero, their energies agreed within 0.13 meV per atom in nine of ten, but about one magnetic run in fifty ended in another state."}, "notes": ["A learned potential took the relaxation's first steps, and DFT finished it. No distortion of lower symmetry was looked for, except any that an order of spins or orbitals brings, so the crystal may be unstable against one.", "The hull is built from a list of measured and predicted phases of these elements, in the same method. Most of those were relaxed by a learned potential and then loosely by DFT, which in a few left the potential's cell as it was.", "In our tests the cohesive energies of 22 transition metals missed by 0.4 eV per atom on average, and a compound carries its elements' errors in proportion.", "The states at the Fermi level are averaged over about 0.1 eV.", "A label such as Si1 counts that element's sites, in the structure's order.", "The formation energy is relative to hcp Lu (ferromagnetic in r²SCAN, unlike the real metal; the moments lower that metal by about 25 meV per Lu atom), ferromagnetic fcc Ni and diamond Si.", "Our list of phases has no other structure of this formula, so none was compared."], "structure": {"cell": {"a": 3.878, "b": 20.747, "c": 3.883}, "sites": [["Lu", "4i", 0, 0.1692, 0], ["Ni", "4j", 0, 0.3888, 0.5], ["Si", "4i", 0, 0.4434, 0], ["Si", "4j", 0, 0.0567, 0.5], ["Si", "4j", 0, 0.2821, 0.5]], "relaxed_in": "r²SCAN", "before_relaxation": {"source": "a calculated one, made by putting other elements into a structure from the Materials Project or the Crystallography Open Database and relaxing it with the learned potential PET-OMat", "space_group": "Cmmm", "cell": {"a": 3.9, "b": 20.85, "c": 3.896}, "sites": [["Lu", "4i", 0, 0.1686, 0], ["Ni", "4j", 0, 0.3879, 0.5], ["Si", "4i", 0, 0.4437, 0], ["Si", "4j", 0, 0.0565, 0.5], ["Si", "4j", 0, 0.2814, 0.5]]}}, "values": {"formation_energy_eV_per_atom": -0.672, "energy_above_hull_meV_per_atom": 0, "cohesive_energy_eV_per_atom": 5.27, "band_gap_eV": 0.0, "states_at_fermi_level_per_eV_per_atom": 0.23, "unenhanced_sommerfeld_coefficient_mJ_per_K2_per_mol_of_atoms": 0.54, "density_g_per_cm3": 6.76, "volume_Å3_per_atom": 15.62, "magnetic_order": "none", "dimensions_of_bonding": 3, "is_polar": false, "nearest_neighbours_Å": {"Ni–Si": 2.21, "Lu–Si": 2.92}, "neighbours": {"Lu": "10 Si (4 at 2.92, 4 at 3.03 and 2 at 3.04 Å) and 4 Ni at 3.00 Å", "Ni": "5 Si (1 at 2.21, 2 at 2.24 and 2 at 2.25 Å) and 4 Lu at 3.00 Å", "Si1": "2 Ni at 2.25 Å, 1 Si at 2.35 Å and 2 Lu at 3.03 Å [4 more Si at 2.74 Å]", "Si2": "2 Ni at 2.24 Å, 1 Si at 2.35 Å and 2 Lu at 3.03 Å [4 more Si at 2.74 Å]", "Si3": "1 Ni at 2.21 Å, 2 Si at 2.35 Å and 6 Lu (4 at 2.92 and 2 at 3.04 Å)"}, "shortest_distances_of_other_pairs_Å": {"Lu–Lu": 3.87, "Ni–Ni": 3.88}, "lowest_mixture_of_other_formulas": [{"formula": "LuNiSi2", "space_group": "Cmcm", "share_of_atoms": 0.8, "formation_energy_eV_per_atom": -0.815, "structure_is_from": "the Materials Project"}, {"formula": "Si", "share_of_atoms": 0.2}], "energy_above_that_mixture_meV_per_atom": -21}, "notes_on_the_results": {"notes": ["The relaxed crystal is itself among the listed phases, one built by analogy.", "No lower state came from starting with parallel spins."]}, "run_times": {"relaxation_and_ground_state": ["The learned potential PET-OMat, first guess at the structure, which DFT may not use (10 atoms): 8 s on 4 vCPUs (AMD EPYC).", "r²SCAN single point, 5 runs (10 atoms): from 16 s (60 k-points, spin-polarised) to 39 s (640 k-points) on 4 vCPUs (Intel Xeon), summing to 2.1 min.", "r²SCAN relaxation, 2 runs (10 atoms): 10 s (640 k-points, 4 steps) and 11 s (240 k-points, 5 steps) on 16 vCPUs.", "r²SCAN single point with band energies (10 atoms, 280 k-points, bands at 270 k-points): 9 s on 16 vCPUs (AMD EPYC).", "Together these used 17 vCPU-minutes."]}}